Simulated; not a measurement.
{"formula": "Rb6MnCl8", "space_group": "Fm-3m", "property": "Bader charges", "method": {"name": "r²SCAN+U+rVV10 (U = 1.7 eV on Mn), with Bader's analysis of the density", "program": "our DFT code", "known_error": "In our tests on over 100 crystals, our DFT code's and VASP's mean charges of an element differed by 0.01 e in the median, and by about 0.3 e at most, in perchlorates, where our DFT code's match a calculation with all the electrons."}, "notes": ["A Bader charge is not an oxidation state: in a salt it's usually smaller, and in an alloy it also counts how the atoms share the space.", "Our own script averages the atoms' charges, and gives any maximum of the density on a bond between two like atoms of a non-metal or metalloid to those atoms.", "The remaining notes are on the crystal's structure and ground state.", "In our tests on five chlorides and bromides, the gap in r²SCAN with a U was up to 1.5 eV too narrow.", "r²SCAN+U+rVV10 can choose the wrong magnetic order, or give one to a crystal that really has none."], "caution": "The crystal's structure or ground state is in some doubt; see the notes after the results.", "values": {"mean_charges_e": {"Rb": 0.86, "Mn": 1.47, "Cl": -0.83}, "mean_basin_volumes_Å3": {"Rb": 28.1, "Mn": 11.9, "Cl": 35.8}}, "structure": {"cell": {"a": 12.853}, "sites": [["Rb", "24d", 0, 0.25, 0.25], ["Mn", "4a", 0, 0, 0], ["Cl", "8c", 0.25, 0.25, 0.25], ["Cl", "24e", 0.2021, 0, 0]], "relaxed_in": "r²SCAN+U+rVV10 (U = 1.7 eV on Mn)", "starting_structure": "a guess, made by putting other elements into another crystal's structure, and relaxing or resizing it with learned potentials"}, "ground_state": {"method": "r²SCAN+U+rVV10", "program": "our DFT code", "energy_above_hull_meV_per_atom": 36, "magnetic_order": "ferromagnetic", "kind_of_order_is_decided_in_this_method": false}, "notes_on_the_results": {"notes": ["The basins leave out 12% of the cell, where the density is under 0.001 electrons per bohr³.", "The remaining notes are on the crystal's structure and ground state.", "The magnetic order is undecided, since the lowest states are too close to rank with confidence. The spins lie 9.1 Å or more apart and hardly couple, so they would be paramagnetic at all but the lowest temperatures.", "The gap depends on the order: in r²SCAN+U+rVV10 and on the same k-points, another state, with opposed spins and no net moment, has a gap that is 0.10 eV wider."]}, "run_times": {"this_property": ["Our DFT code, r²SCAN+U+rVV10 single point with Bader charges (15 atoms, 4×4×4 k-mesh, spin-polarised): 62 s on 4 vCPUs (Intel Xeon)."]}}